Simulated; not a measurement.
{"formula": "SrLa2Mn2O7", "space_group": "I4mm", "property": "band gap", "method": {"name": "HSE06, without phonons or spin–orbit coupling", "program": "dft", "known_error": "In our tests HSE06 and r²SCAN disagreed on which magnets are half-metals, as on Co₂MnSi and Co₂FeSi, and we have no test of one spin's gap against measurement."}, "notes": ["HSE06 exaggerates a metal's splitting of the spins, and can make a half-metal of one that really has no such gap, or no moments.", "The calculation keeps the crystal's symmetry, so it could miss a gap that needs orbitals or charges to order, or atoms to pair.", "The remaining notes are on the crystal's structure and ground state.", "r²SCAN+U can choose the wrong magnetic order, or give one to a crystal that really has none."], "caution": "The crystal's structure or ground state is in some doubt; see the notes after the results.", "values": {"band_gap_eV": 0.0, "gap_of_one_spin_eV": 4.69, "sizes_of_the_largest_moments_within_atomic_spheres_μB": {"Mn": 3.52}}, "structure": {"cell": {"a": 3.89, "c": 20.442}, "sites": [["Sr", "2a", 0, 0, 0], ["La", "2a", 0, 0, 0.1788], ["La", "2a", 0, 0, 0.3656], ["Mn", "2a", 0, 0, 0.5843], ["Mn", "2a", 0, 0, 0.7801], ["O", "2a", 0, 0, 0.4773], ["O", "2a", 0, 0, 0.6861], ["O", "2a", 0, 0, 0.8797], ["O", "4b", 0, 0.5, 0.0909], ["O", "4b", 0, 0.5, 0.2803]], "relaxed_in": "r²SCAN+U (U = 1.7 eV on Mn)", "starting_structure": "a calculated one from the Alexandria database"}, "ground_state": {"method": "r²SCAN+U", "program": "dft", "energy_above_hull_meV_per_atom": 13, "band_gap_eV": 0.0, "magnetic_order": "ferromagnetic", "kind_of_order_is_decided_in_this_method": false}, "notes_on_the_results": {"notes": ["It is a half-metal in HSE06: the minority spin has a gap of 4.69 eV, with the Fermi level about 3.3 eV above the gap's lower edge.", "In r²SCAN+U it is a half-metal too.", "The remaining notes are on the crystal's structure and ground state.", "Another structure of this formula, one built by analogy with a form of SrLa₂Al₂O₇, in space group I4/mmm, lies 8 meV per atom below the crystal.", "The magnetic order is undecided, since the lowest states are too close to rank with confidence.", "The Mn ions lie on a symmetry axis and, by a rough count from the net moment, may have their d level partly filled, and no run started from a Jahn–Teller distortion that alternates from ion to ion. So r²SCAN+U could have missed a gap that needs such a distortion, or an order of the orbitals or charges.", "The crystal comes out as a metal with its U, which suits insulators: a U favours moments, and an order of charges or orbitals that would open a gap can be missed."]}, "run_times": {"this_property": ["HSE06 single point with band energies, 2 runs (12 atoms, 147 k-points, bands at 5 k-points, spin-polarised): 59 to 65 s each on 16 vCPUs (AMD EPYC).", "PBEsol+U single point, 6 runs (12 atoms, 25 k-points, spin-polarised): 8 to 16 s each on 4 vCPUs (AMD EPYC), summing to 69 s.", "PBEsol+U search for the lowest filling of the orbitals (12 atoms, 25 k-points, spin-polarised, light settings): 99 s on 4 vCPUs (AMD EPYC).", "Together these used 44 vCPU-minutes."]}}